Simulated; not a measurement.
{"formula": "LiSr3TcO6", "space_group": "R-3c", "property": "band gap", "method": {"name": "HSE06, without phonons or spin–orbit coupling", "program": "dft", "known_error": "In our one test on a magnet of a 4d or 5d metal HSE06's gap was about 2 eV wider than the measured one, and in 44 magnetic insulators of 3d metals it missed by 0.7 eV on average."}, "notes": ["Whether the gap is direct is judged in the zone of the magnetic cell, which is twice as large as the crystal's primitive cell and folds its bands.", "The remaining notes are on the crystal's structure and ground state.", "r²SCAN can choose the wrong magnetic order, or give one to a crystal that really has none."], "caution": "Some of these results are doubtful; see the notes after them.", "values": {"band_gap_eV": 1.62, "gap_type": "indirect", "least_direct_gap_eV": 1.67}, "structure": {"cell": {"a": 9.673, "c": 11.095}, "sites": [["Li", "6a", 0, 0, 0.25], ["Sr", "18e", 0.3578, 0, 0.25], ["Tc", "6b", 0, 0, 0], ["O", "36f", 0.0216, 0.1739, 0.395]], "relaxed_in": "r²SCAN", "starting_structure": "a guess, made by putting other elements into another crystal's structure, and relaxing or resizing it with learned potentials"}, "ground_state": {"method": "r²SCAN", "program": "dft", "energy_above_hull_meV_per_atom": 0, "band_gap_eV": 0.3, "magnetic_order": "antiferromagnetic"}, "notes_on_the_results": {"notes": ["HSE06 can hold up moments and open a false gap in a compound of a 4d or 5d metal that is really a metal, as many ruthenates and molybdates are.", "The remaining notes are on the crystal's structure and ground state.", "A distortion to a lower symmetry strains the crystal by up to 1.4% and shifts atoms by up to 0.08 Å, which is averaged out in the structure that is given."]}, "run_times": {"this_property": ["HSE06 single point with band energies (44 atoms, 18 k-points, bands at 7 k-points, spin-polarised): 82 s on 32 vCPUs (Intel Xeon)."]}}